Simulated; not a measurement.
{"formula": "Nb2Sn", "space_group": "I4/mmm", "property": "electron–phonon coupling and superconductivity", "method": {"name": "Harmonic phonons and their coupling to the electrons by linear response in r²SCAN, without spin–orbit coupling, and then the isotropic Eliashberg equations, with an assumed μ* of 0.13, the conventional value (arXiv:cond-mat/9604124), which we take at the phonons' root mean square energy", "program": "dft", "known_error": "In our tests on 39 superconductors it gave 0.3 to 5.5 times the measured transition temperature, and typically 1.3 times, on 20 its λ was typically 1.5 times the value inferred from experiment, and a few metals that hardly superconduct, or don't, got transitions of up to 12 K."}, "notes": ["The mesh of phonons stands for a supercell 14 Å wide. The electrons' smearing of 0.4 eV, with which the phonons were calculated, can hide a weak charge-density wave. For the sums over the Fermi surface, the phonons and their coupling were interpolated onto a much denser mesh.", "A transition temperature of zero means that none was found down to 0.1 K."], "caution": "Some of these results are doubtful; see the notes after them.", "structure": {"cell": {"a": 3.551, "c": 9.108}, "sites": [["Nb", "4e", 0, 0, 0.3263], ["Sn", "2a", 0, 0, 0]], "relaxed_in": "r²SCAN", "starting_structure": "a calculated one from the Alexandria database"}, "values": {"electron_phonon_coupling_lambda": 0.29, "lambda_by_the_element_that_moves": {"Nb": 0.2, "Sn": 0.09}, "three_lowest_branches_share_of_lambda_percent": 34, "most_strongly_coupled_share_of_the_zone_that_gives_half_of_lambda_percent": 37, "superconducting_temperature_K": 0.0, "superconducting_temperature_at_other_mu_star_K": {"0.10": 0, "0.16": 0}, "superconducting_temperature_anisotropic_K": 0.0, "sommerfeld_coefficient_with_phonon_enhancement_mJ_per_K2_per_mol_of_formula_units": 3.9, "states_of_both_spins_at_fermi_level_per_eV_per_atom": 0.42, "plasma_energy_eV": 4.0, "root_mean_square_fermi_speed_1e6_m_per_s": 0.52, "coupling_weighted_logarithmic_mean_phonon_energy_meV": 19, "coupling_weighted_root_mean_square_phonon_energy_meV": 21, "lambda_times_mean_square_phonon_energy_meV2": 130, "phonon_energy_below_which_half_of_lambda_lies_meV": 21, "highest_phonon_energy_meV": 30}, "ground_state": {"method": "r²SCAN", "program": "dft", "energy_above_hull_meV_per_atom": 16, "magnetic_order": "none"}, "notes_on_the_results": {"notes": ["With an eighth of the points on the mesh for the Fermi surface, λ comes out 1% higher. The full mesh's density of states is within 3% of the converged one. The phonons' own mesh wasn't refined. At q = (0.5, 0, 0.5) in the reciprocal axes of the cell that is given, where a distortion would double the primitive cell, the phonons are merely interpolated, so an instability there could be missed."]}, "run_times": {"this_property": ["r²SCAN single point (3 atoms, 147 k-points): 6 s on 4 vCPUs (Intel Xeon Platinum 8488C).", "r²SCAN relaxation, 2 runs (3 atoms, 4 steps): 9 s (800 k-points) and 28 s (4,000 k-points) on 4 vCPUs (Intel Xeon).", "r²SCAN DFPT electron–phonon coupling with its ground state, Boltzmann resistivity and Eliashberg equations (3 atoms, 864 k-points, 32-point q-mesh, 16,384-point fine k- and q-mesh): 26 min on 16 vCPUs (Intel Xeon).", "Together these used 7.1 vCPU-hours."]}}